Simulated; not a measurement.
{"material": "Fm-3m LaS(100) on Pnma GeSe(100)", "family": "metals on semiconductors and insulators", "design": {"substrate": "GeSe", "film": "LaS", "fit": 1}, "method": "One abrupt interface between two stoichiometric slabs in vacuum, at 0 K, with the film strained to the substrate. Indices are on the axes of each space group's standard setting. Each crystal was relaxed beforehand in r²SCAN+rVV10 in VASP. The learned potential PET-MAD ranked its faces and endings, and with D3 chose the arrangement, and but for magnetic metals and some other magnets set the film's thinning and inner displacements and each slab's far face, which DFT holds as they are. r²SCAN+rVV10 in our DFT code (PAW, 480 eV, dipole correction) relaxed up to 6 Å on each side of the interface, and the same atoms of each slab alone, for up to three pairs of endings. The values are those of the pair with the highest work of separation less the cost of its two cuts, which is the potential's less what the bare slabs gain in DFT. Band edges are those of the unstrained bulk crystals in HSE06, plus any spin–orbit shift from r²SCAN in VASP, lined up by the atoms' potentials in each slab's middle, and followed to the interface along any field there.", "check_against_measurements": {"summary": "The barriers were compared with published measurements on 249 pairs, whatever face was measured and with a pair's two barriers related by its measured gap, and were 0.45 eV off for electrons and 0.53 for holes (root mean square), with the largest misses on wide gaps. Their differences between two substrates under one metal beat predicting none, though for electrons only narrowly without the gaps of over 5 eV, but those between two metals on one substrate didn't: they were 0.44 eV off against 0.38, though 70% of those measured at 0.2 eV or more had the right sign. The works were compared with those of 62 pairs, mostly from liquid drops on ceramics or glass and then raised by 28% (the median by which the solid metals' calculated surface energies exceed their liquids' measured surface tensions), and were 0.76 J/m² too high on average, most of all on nitrides, SiC and diamond, and their differences were worse than predicting none (1.04 against 0.54 J/m²). The dipole is unchecked. Where two metals' barriers were calculated to differ by 0.65 eV or more, the measured difference was typically a third of that, so a ranking of metals is the calculation's, and may not hold in real contacts. The 25 electron barriers that were calculated at 0.6 eV or less, with 1.5 eV or more for holes, were 0.5 eV too low on average. About a fifth of the library was added after this comparison: most of its magnets, ordered alloys and semimetals, every crystal of over 24 atoms, and those with Pr, Nd or a noble gas. Eleven electron barriers with those metals, seven of them Cr's, were then 0.77 eV off, or 0.43 without Cr on BN, which was 2.2 eV too low. Three more were stopped unfinished.", "properties": {"electron barrier": {"bar": "missed, with an error in a change of substrate of 0.63 eV, against a bar of 0.40 and 1.31 for predicting no change", "least_change_taken_as_resolved": "0.65 eV"}, "hole barrier": {"bar": "missed, with an error in a change of substrate of 0.80 eV, against a bar of 0.40 and 1.71 for predicting no change", "least_change_taken_as_resolved": "0.8 eV"}}, "failed": {"a barrier's change between two metals on one substrate": "an error of 0.44 eV, against a bar of 0.40 and 0.38 for predicting no change", "work of separation": "an error in a change of 1.04 J/m², against a bar of 0.45 and 0.54 for predicting no change"}}, "warnings": ["Nothing tests how far the two crystals would react in time, or whether this interface could be grown. Other faces, endings or oxygen contents can give very different values."], "caution": "Some of these results are doubtful; see the notes after them.", "substrate": {"formula": "GeSe", "space_group": "Pnma", "lattice_lengths_A": [10.904, 3.785, 4.571], "face": "(100)", "cells_in_the_ending": 1, "outer_planes_before_relaxing": "GeSe, GeSe at 2.6 Å", "on_the_relaxed_bare_face": "each element's outermost atom lies at a depth of 0.0 Å for Ge and 0.2 Å for Se", "hse06_gap_eV": 1.33, "r2scan_rvv10_gap_without_spin_orbit_coupling_eV": 1.04, "spin_orbit_coupling_included": true, "bare_ionisation_energy_eV": 4.97, "bare_electron_affinity_eV": 3.63}, "film": {"formula": "LaS", "space_group": "Fm-3m", "lattice_lengths_A": [5.866, 5.866, 5.866], "face": "(100)", "cells_in_the_ending": 1, "outer_planes_before_relaxing": "LaS, LaS at 2.9 Å", "on_the_relaxed_bare_face": "each element's outermost atom lies at a depth of 0.0 Å for S and 0.3 Å for La", "note": "The lattice lengths are the unstrained crystal's, and the bare levels the strained film's.", "bare_work_function_eV": 2.02}, "fit": "6 cells of LaS(100) on 6 of GeSe(100), with [03-1] along [001], in 103.8 Å² and 168 atoms; the film is strained by +4.9% and −4.1% in the plane and +0.1% along its normal", "values": {"electron_barrier_eV": 0.03, "hole_barrier_eV": 1.3, "work_of_separation_J_per_m2": 0.98, "shortest_distance_across_A": 3.01, "interface_dipole_eV": -1.64}, "standard_errors": {"electron_barrier_eV": 0.2, "hole_barrier_eV": 0.2, "interface_dipole_eV": 0.2}, "definitions": {"electron_barrier_eV": "The substrate's conduction edge less the Fermi level.", "hole_barrier_eV": "The Fermi level less the substrate's valence edge.", "work_of_separation_J_per_m2": "The energy to part the interface into two relaxed slabs, with the film still strained.", "shortest_distance_across_A": "The shortest distance between an atom of the substrate and one of the film.", "interface_dipole_eV": "How far joining raises the film's levels against the substrate's, from where a common vacuum level puts them.", "standard_errors": "Rough allowances for tied endings, a field in a slab, charge in r²SCAN's bands or a semimetal's gap on the k-mesh. They aren't statistical, and leave out the method's own error."}, "search": ["the learned potential PET-MAD, with D3's dispersion, relaxed 32 placings, and has a work of separation of 1.11 J/m² for this one", "GeSe ends, before relaxing and in one cell of its face, in GeSe, GeSe at 2.6 Å", "LaS ends, before relaxing and in one cell of its face, in LaS, LaS at 2.9 Å"], "other_endings": [], "bonding": "shortest distance across 3.01 Å (La–Se, the film's atom first); contacts within 1.17 times their covalent radii and 0.7 Å of both atoms' shortest: La–Se 9.6 per nm² at 3.01–3.49 Å, La–Ge 9.6 per nm² at 3.03–3.61 Å", "structure": {"cell_A": [[0.0, 9.142, 0.0], [-11.356, -4.571, 0.0], [0.0, 0.0, 50.4]], "symbols": "Ge Se Se Ge Ge Se Se Ge Ge Se Se Ge Ge Se Se Ge Ge Se Se Ge Ge Se Se Ge Ge Se Se Ge Ge Se Se Ge Ge Se Se Ge Ge Se Se Ge Ge Se Se Ge Ge Se Se Ge Ge Se Se Ge Ge Se Se Ge Ge Se Se Ge Ge Se Se Ge Ge Se Se Ge Ge Se Se Ge Ge Se Se Ge Ge Se Se Ge Ge Se Se Ge Ge Se Se Ge Ge Se Se Ge Ge Se Se Ge Ge Se Se Ge Ge Se Se Ge Ge Se Se Ge Ge Se Se Ge Ge Se Se Ge Ge Se Se Ge La S La S La S La S La S La S La S La S La S La S La S La S La S La S La S La S La S La S La S La S La S La S La S La S", "substrate_atoms": 120, "positions_from_the_learned_potential_A": [[-4.74, 2.82, 7.01], [-6.63, 4.54, 7.22], [-4.73, 2.26, 9.48], [-6.63, 0.55, 9.7], [-4.73, 4.04, 12.53], [-6.62, 2.34, 12.79], [-4.73, 0.05, 15.02], [-6.62, 1.75, 15.29], [-4.73, 2.82, 17.98], [-6.62, 4.52, 18.25], [-4.73, 2.23, 20.47], [-6.62, 0.53, 20.74], [-4.73, 4.04, 23.43], [-6.62, 2.34, 23.7], [-4.73, 0.05, 25.93], [-6.62, 1.75, 26.19], [-4.88, 2.79, 28.83], [-6.6, 4.66, 29.08], [-4.93, 2.3, 31.41], [-7.27, -0.21, 31.57], [-4.74, -1.75, 7.01], [-6.63, -0.03, 7.22], [-4.73, 6.83, 9.48], [-6.63, 5.12, 9.7], [-4.73, -0.53, 12.53], [-6.62, -2.23, 12.79], [-4.73, 4.62, 15.02], [-6.62, 6.33, 15.29], [-4.73, -1.75, 17.98], [-6.62, -0.05, 18.25], [-4.73, 6.81, 20.47], [-6.62, 5.1, 20.74], [-4.73, -0.53, 23.43], [-6.62, -2.23, 23.7], [-4.73, 4.62, 25.93], [-6.62, 6.33, 26.19], [-4.67, -1.74, 28.96], [-6.61, -0.02, 29.21], [-4.58, 6.84, 31.5], [-6.46, 5.19, 31.49], [-0.95, 2.82, 7.01], [-2.84, 4.54, 7.22], [-0.95, 2.26, 9.48], [-2.84, 0.55, 9.7], [-0.95, 4.04, 12.53], [-2.84, 2.34, 12.79], [-0.95, 0.05, 15.02], [-2.84, 1.75, 15.29], [-0.95, 2.82, 17.98], [-2.84, 4.52, 18.25], [-0.95, 2.23, 20.47], [-2.84, 0.53, 20.74], [-0.95, 4.04, 23.43], [-2.84, 2.34, 23.7], [-0.95, 0.05, 25.93], [-2.84, 1.75, 26.19], [-1.0, 3.15, 28.3], [-2.92, 4.51, 29.19], [-1.07, 2.12, 31.38], [-2.65, 0.09, 31.56], [-0.95, 7.39, 7.01], [-2.84, -0.03, 7.22], [-0.95, 6.83, 9.48], [-2.84, 5.12, 9.7], [-0.95, 8.61, 12.53], [-2.84, 6.91, 12.79], [-0.95, 4.62, 15.02], [-2.84, 6.33, 15.29], [-0.95, 7.39, 17.98], [-2.84, -0.05, 18.25], [-0.95, 6.81, 20.47], [-2.84, 5.1, 20.74], [-0.95, 8.61, 23.43], [-2.84, 6.91, 23.7], [-0.95, 4.62, 25.93], [-2.84, 6.33, 26.19], [-0.94, 7.33, 28.92], [-2.85, 0.0, 29.12], [-1.07, 7.16, 31.53], [-2.91, 3.78, 31.57], [-8.52, -1.75, 7.01], [-10.41, -0.03, 7.22], [-8.52, -2.31, 9.48], [-10.41, -4.02, 9.7], [-8.52, -0.53, 12.53], [-10.41, -2.23, 12.79], [-8.52, 4.62, 15.02], [-10.41, -2.82, 15.29], [-8.52, -1.75, 17.98], [-10.41, -0.05, 18.25], [-8.52, -2.34, 20.47], [-10.41, -4.04, 20.74], [-8.52, -0.53, 23.43], [-10.41, -2.23, 23.7], [-8.52, 4.62, 25.93], [-10.41, -2.82, 26.19], [-8.56, -1.41, 28.32], [-10.36, 0.18, 29.29], [-8.47, -2.49, 31.34], [-10.44, 4.65, 31.53], [-8.52, 2.82, 7.01], [-10.41, 4.54, 7.22], [-8.52, 2.26, 9.48], [-10.41, 0.55, 9.7], [-8.52, 4.04, 12.53], [-10.41, 2.34, 12.79], [-8.52, 0.05, 15.02], [-10.41, 1.75, 15.29], [-8.52, 2.82, 17.98], [-10.41, 4.52, 18.25], [-8.52, 2.23, 20.47], [-10.41, 0.53, 20.74], [-8.52, 4.04, 23.43], [-10.41, 2.34, 23.7], [-8.52, 0.05, 25.93], [-10.41, 1.75, 26.19], [-8.51, 2.96, 28.94], [-10.47, 4.55, 29.04], [-8.57, 2.85, 31.66], [-9.61, 0.52, 31.67], [-2.13, 8.06, 43.13], [-10.65, 2.35, 43.39], [-10.65, 2.35, 40.34], [-2.13, 8.07, 40.33], [-2.14, 8.06, 37.47], [-10.64, 2.35, 37.27], [-10.63, 2.35, 34.03], [-2.14, 8.09, 34.62], [-4.03, 2.73, 43.13], [-1.18, 1.59, 43.39], [-1.18, 1.59, 40.34], [-4.03, 2.73, 40.33], [-4.02, 2.72, 37.45], [-1.18, 1.59, 37.35], [-1.19, 1.6, 34.38], [-3.96, 2.71, 34.59], [-5.92, 6.54, 43.13], [-3.08, 5.4, 43.39], [-3.08, 5.4, 40.34], [-5.92, 6.54, 40.33], [-5.92, 6.55, 37.44], [-3.1, 5.4, 37.27], [-3.1, 5.5, 34.11], [-5.96, 6.54, 34.58], [-7.81, 1.21, 43.13], [-4.97, 0.07, 43.39], [-4.97, 0.06, 40.34], [-7.81, 1.21, 40.33], [-7.8, 1.2, 37.46], [-4.97, 0.06, 37.31], [-4.96, 0.03, 33.72], [-7.76, 1.17, 34.62], [-9.7, 5.02, 43.13], [-6.86, 3.88, 43.39], [-6.86, 3.87, 40.34], [-9.71, 5.02, 40.33], [-9.7, 5.01, 37.46], [-6.85, 3.87, 37.27], [-6.79, 3.76, 34.15], [-9.67, 5.02, 34.59], [-0.24, 4.25, 43.13], [-8.76, -1.46, 43.39], [-8.75, -1.46, 40.34], [-0.24, 4.26, 40.33], [-0.25, 4.27, 37.46], [-8.77, -1.46, 37.3], [-8.77, -1.43, 34.18], [-0.32, 4.29, 34.57]], "relaxed_positions_A": [[-4.74, 2.82, 7.01], [-6.63, 4.54, 7.22], [-4.73, 2.26, 9.48], [-6.63, 0.55, 9.7], [-4.73, 4.04, 12.53], [-6.62, 2.34, 12.79], [-4.73, 0.05, 15.02], [-6.62, 1.75, 15.29], [-4.73, 2.82, 17.98], [-6.62, 4.52, 18.25], [-4.73, 2.23, 20.47], [-6.62, 0.53, 20.74], [-4.73, 4.04, 23.43], [-6.62, 2.34, 23.7], [-4.73, 0.05, 25.93], [-6.62, 1.75, 26.19], [-4.86, 2.8, 28.9], [-6.61, 4.68, 29.05], [-4.81, 2.48, 31.44], [-7.04, 0.25, 31.67], [-4.74, -1.75, 7.01], [-6.63, -0.03, 7.22], [-4.73, 6.83, 9.48], [-6.63, 5.12, 9.7], [-4.73, -0.53, 12.53], [-6.62, -2.23, 12.79], [-4.73, 4.62, 15.02], [-6.62, 6.33, 15.29], [-4.73, -1.75, 17.98], [-6.62, -0.05, 18.25], [-4.73, 6.81, 20.47], [-6.62, 5.1, 20.74], [-4.73, -0.53, 23.43], [-6.62, -2.23, 23.7], [-4.73, 4.62, 25.93], [-6.62, 6.33, 26.19], [-4.72, -1.73, 28.94], [-6.69, -0.08, 29.23], [-4.67, 6.99, 31.44], [-6.49, 5.32, 31.41], [-0.95, 2.82, 7.01], [-2.84, 4.54, 7.22], [-0.95, 2.26, 9.48], [-2.84, 0.55, 9.7], [-0.95, 4.04, 12.53], [-2.84, 2.34, 12.79], [-0.95, 0.05, 15.02], [-2.84, 1.75, 15.29], [-0.95, 2.82, 17.98], [-2.84, 4.52, 18.25], [-0.95, 2.23, 20.47], [-2.84, 0.53, 20.74], [-0.95, 4.04, 23.43], [-2.84, 2.34, 23.7], [-0.95, 0.05, 25.93], [-2.84, 1.75, 26.19], [-0.99, 3.14, 28.14], [-2.93, 4.53, 29.05], [-1.04, 2.22, 31.28], [-2.53, 0.07, 31.51], [-0.95, 7.39, 7.01], [-2.84, -0.03, 7.22], [-0.95, 6.83, 9.48], [-2.84, 5.12, 9.7], [-0.95, 8.61, 12.53], [-2.84, 6.91, 12.79], [-0.95, 4.62, 15.02], [-2.84, 6.33, 15.29], [-0.95, 7.39, 17.98], [-2.84, -0.05, 18.25], [-0.95, 6.81, 20.47], [-2.84, 5.1, 20.74], [-0.95, 8.61, 23.43], [-2.84, 6.91, 23.7], [-0.95, 4.62, 25.93], [-2.84, 6.33, 26.19], [-0.96, 7.27, 28.98], [-2.81, -0.02, 29.08], [-1.09, 7.05, 31.54], [-2.78, 3.95, 31.46], [-8.52, -1.75, 7.01], [-10.41, -0.03, 7.22], [-8.52, -2.31, 9.48], [-10.41, -4.02, 9.7], [-8.52, -0.53, 12.53], [-10.41, -2.23, 12.79], [-8.52, 4.62, 15.02], [-10.41, -2.82, 15.29], [-8.52, -1.75, 17.98], [-10.41, -0.05, 18.25], [-8.52, -2.34, 20.47], [-10.41, -4.04, 20.74], [-8.52, -0.53, 23.43], [-10.41, -2.23, 23.7], [-8.52, 4.62, 25.93], [-10.41, -2.82, 26.19], [-8.64, -1.59, 28.69], [-10.37, 0.14, 29.3], [-8.6, -2.47, 31.28], [-10.32, 4.81, 31.58], [-8.52, 2.82, 7.01], [-10.41, 4.54, 7.22], [-8.52, 2.26, 9.48], [-10.41, 0.55, 9.7], [-8.52, 4.04, 12.53], [-10.41, 2.34, 12.79], [-8.52, 0.05, 15.02], [-10.41, 1.75, 15.29], [-8.52, 2.82, 17.98], [-10.41, 4.52, 18.25], [-8.52, 2.23, 20.47], [-10.41, 0.53, 20.74], [-8.52, 4.04, 23.43], [-10.41, 2.34, 23.7], [-8.52, 0.05, 25.93], [-10.41, 1.75, 26.19], [-8.54, 2.9, 28.99], [-10.49, 4.51, 29.1], [-8.48, 2.88, 31.64], [-9.56, 0.56, 31.65], [-1.97, 8.15, 43.06], [-10.48, 2.44, 43.32], [-10.48, 2.43, 40.27], [-1.97, 8.15, 40.26], [-1.97, 8.16, 37.41], [-10.48, 2.44, 37.19], [-10.51, 2.45, 33.99], [-1.99, 8.2, 34.57], [-3.86, 2.82, 43.06], [-1.02, 1.68, 43.32], [-1.02, 1.67, 40.27], [-3.86, 2.82, 40.26], [-3.85, 2.81, 37.39], [-1.0, 1.68, 37.25], [-0.95, 1.67, 34.24], [-3.77, 2.81, 34.53], [-5.75, 6.63, 43.06], [-2.91, 5.48, 43.32], [-2.91, 5.48, 40.27], [-5.75, 6.63, 40.26], [-5.75, 6.63, 37.38], [-2.92, 5.49, 37.2], [-2.91, 5.58, 34.03], [-5.77, 6.6, 34.53], [-7.65, 1.29, 43.06], [-4.8, 0.15, 43.32], [-4.8, 0.15, 40.27], [-7.65, 1.29, 40.26], [-7.63, 1.28, 37.42], [-4.8, 0.15, 37.21], [-4.83, 0.13, 33.74], [-7.59, 1.26, 34.59], [-9.54, 5.1, 43.06], [-6.7, 3.96, 43.32], [-6.7, 3.96, 40.27], [-9.54, 5.1, 40.26], [-9.52, 5.09, 37.4], [-6.67, 3.95, 37.21], [-6.63, 3.85, 34.08], [-9.43, 5.09, 34.55], [-0.07, 4.34, 43.06], [-8.59, -1.37, 43.32], [-8.59, -1.38, 40.27], [-0.08, 4.34, 40.26], [-0.08, 4.36, 37.39], [-8.6, -1.37, 37.22], [-8.6, -1.32, 34.12], [-0.15, 4.37, 34.52]], "largest_force_eV_per_A": 0.034}, "notes_on_the_results": {"known_limit": "Against measurements of liquid metals on crystals with a gap, this method's works of separation did worse than predicting no change. They are those of ideal, clean faces, and can be many times the measured ones, above all on diamond, SiC and nitrides. ", "warnings": ["The Fermi level has reached r²SCAN's own conduction band, whose carriers hold it back, so the barriers are less sure. The edges are read just behind the relaxed atoms.", "The calculated cell of GeSe differs in shape from its measured one by over 5%, so the fit and the strains may not be the real crystal's."]}, "run_times": ["structure search with the learned potential PET-MAD and D3 (168 atoms): 326 s on 16 vCPUs (AMD EPYC).", "r²SCAN+rVV10 potentials and edges of a bulk crystal in our DFT code (8 atoms): 7 s on 16 vCPUs (AMD EPYC).", "HSE06 band edges of a bulk crystal in our DFT code (8 atoms): 10 s on 16 vCPUs (AMD EPYC).", "r²SCAN+rVV10 relaxation of a slab in our DFT code, 3 runs (48 to 168 atoms): 57 to 1,956 s each on 16 vCPUs (AMD EPYC).", "r²SCAN+rVV10 single point of a slab in our DFT code (168 atoms): 310 s on 60 vCPUs (AMD EPYC).", "r²SCAN+rVV10 single point of a slab in our DFT code, 2 runs (48 to 120 atoms): 57 to 245 s each on 16 vCPUs (AMD EPYC)."]}